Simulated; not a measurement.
{"formula": "CoSb(PO4)2", "space_group": "P-1", "property": "magnetic ground state among collinear orders", "method": {"name": "r²SCAN+U (U = 2.3 eV on Co)", "program": "dft", "known_error": "On oxides and halides with a U in our tests, it told rightly whether a magnet has a net moment or is an antiferromagnet in 158 of 184, missed measured ordered moments by 0.3 μB on average, and gave an order to 10 of 11 that really have none. Its competing phases and elements may have used any of our builds. Put on one zero, their energies agreed within 0.13 meV per atom in nine of ten, but about one magnetic run in fifty ended in another state."}, "notes": ["The moments are spins alone, and a site's is that within a sphere whose radius is about 0.4 of its atom's shortest bond.", "A label such as Co1 counts that element's sites, in the structure's order.", "The values with spin–orbit coupling rest on a further run, with no atom moved and the spins started along c. All the others leave it out.", "In our tests on oxides, the gap in r²SCAN with a U missed measured ones by 0.5 eV on average, and was about as often too wide as too narrow."], "caution": "Some of these results are doubtful; see the notes after them.", "structure": {"cell": {"a": 4.894, "b": 11.72, "c": 11.515, "alpha": 65.03, "beta": 84.29, "gamma": 84.12}, "sites": [["Co", "2i", 0.0901, 0.4814, 0.3097], ["Co", "2i", 0.1925, 0.0212, 0.7535], ["Sb", "2i", 0.2808, 0.7989, 0.5195], ["Sb", "2i", 0.4359, 0.2742, 0.0186], ["P", "2i", 0.1001, 0.8298, 0.0679], ["P", "2i", 0.1785, 0.3152, 0.5875], ["P", "2i", 0.2668, 0.1047, 0.3195], ["P", "2i", 0.3612, 0.5672, 0.8391], ["O", "2i", 0.0877, 0.9123, 0.1367], ["O", "2i", 0.1451, 0.3845, 0.6729], ["O", "2i", 0.1181, 0.7068, 0.4376], ["O", "2i", 0.1394, 0.9808, 0.3423], ["O", "2i", 0.1923, 0.1951, 0.9508], ["O", "2i", 0.1979, 0.6196, 0.7191], ["O", "2i", 0.2823, 0.8816, 0.9333], ["O", "2i", 0.1339, 0.1607, 0.4109], ["O", "2i", 0.2074, 0.2013, 0.1777], ["O", "2i", 0.2883, 0.7038, 0.1287], ["O", "2i", 0.2357, 0.4372, 0.93], ["O", "2i", 0.3433, 0.1868, 0.6504], ["O", "2i", 0.3265, 0.3863, 0.4559], ["O", "2i", 0.3054, 0.6569, 0.9093], ["O", "2i", 0.3342, 0.4502, 0.1816], ["O", "2i", 0.4243, 0.9205, 0.6691]], "relaxed_in": "r²SCAN+U (U = 2.3 eV on Co)", "starting_structure": "a calculated one from the Materials Project"}, "values": {"magnetic_order": "antiferromagnetic", "kind_of_order_is_decided_in_this_method": true, "net_moment_μB_per_formula_unit": 0.0, "site_moments_μB": {"Co1": [2.52, -2.52], "Co2": [2.57, -2.57], "O12": [0.04, -0.04], "O13": [0.03, -0.03], "O16": [0.03, -0.03]}, "with_spin_orbit": {"sizes_of_spin_moments_μB": {"Co": 2.54}}, "without_it_on_the_same_k_points": {"sizes_of_spin_moments_μB": {"Co": 2.54}}, "list_of_orders": [{"order": "spins opposed in all of the Co1–Co1 pairs at 4.58 Å, all at 4.89 Å, all of the Co2–Co2 pairs at 5.63 Å and all at 6.48 Å", "energy_meV_per_magnetic_atom": -2.1}, {"order": "spins opposed in all of the Co1–Co1 pairs at 4.58 Å, all at 4.89 Å, all of the Co2–Co2 pairs at 5.63 Å and none at 6.48 Å", "energy_meV_per_magnetic_atom": -2.1}, {"order": "the ground state's order (spins opposed in all of the Co1–Co1 pairs at 4.58 Å, none at 4.89 Å, all of the Co2–Co2 pairs at 5.63 Å and all at 6.48 Å)", "energy_meV_per_magnetic_atom": -1.9}, {"order": "parallel spins", "energy_meV_per_magnetic_atom": 0}]}, "ground_state": {"method": "r²SCAN+U", "program": "dft", "energy_above_hull_meV_per_atom": 55}, "notes_on_the_results": {"notes": ["By their coarse meshes of k-points, the list's energies can be several meV off.", "The crystal's relaxation moved far from the starting structure.", "Spins are opposed in all of the Co1–Co1 pairs at 4.58 Å and in none at 4.89 Å. The spins form alternating (1 −1 2) layers, 1.4 to 1.7 Å apart.", "This is the lowest state found from 35 collinear starts. The list's distances and energies, per Co, are from rougher runs with fewer k-points, on the structure relaxed from parallel spins. With the full k-points, and relaxed only where that promised a gain, this state lies 1.9 meV per Co below parallel spins. Relaxing this order promised next to no gain, so its structure is the one to which the parallel start relaxed. The order that is lowest in the list has no final run to set against this one, so the pattern of the opposed spins is in doubt. The list leaves out further states, from −1.9 up.", "The electrons with a U may settle in several states, and this is the lowest that a search found in this cell."]}}